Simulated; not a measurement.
{"material": "Pb(111) on TiSi₂(010) (C54 structure)", "family": "metal films on silicides and a germanide", "design": {"metal": "Pb(111)", "substrate": "TiSi2(010)"}, "interface": "Pb(111) on TiSi₂(010) (C54 structure)", "metal_structure": "fcc", "model": "A clean film on a clean face, at 0 K. It is strained to a common cell with at least six of its atoms to a layer, and never to a smaller one or a multiple of that, even where the two lattices match, so it usually meets the face at many different sites. The work of adhesion is the work to part them, or twice the metal's surface energy if that is less. The contact angle follows from it by the Young–Dupré equation.", "method": "r²SCAN+rVV10 with PAW at 450 eV, in the DFT code. The learned potential PET-MAD searched for the face's reconstruction and the film's placing, and DFT relaxed the lowest that it found, with the ceramic's lower half held and the film's outer layers rigid. There is no dipole correction. Each material's crystal and surface energy, and an insulator's band edges, were calculated once beforehand, and aren't among this design's timed runs.", "check_against_measurements": {"summary": "No measurement of wetting was found for these crystals, so the values are unchecked. On insulating oxides and halides, the same method's changes were 0.73 J/m² off, against 0.84 for predicting none.", "properties": {}}, "caution": "Some of these results are doubtful; see the notes after them.", "work_of_adhesion_J_per_m2": 0.93, "work_to_part_J_per_m2": 1.23, "work_to_part_before_sides_relax_J_per_m2": 1.63, "work_to_part_by_PET_MAD_J_per_m2": 0.98, "given_back_as_sides_relax_J_per_m2": {"film": 0.34, "ceramic": 0.05}, "contact_angle_degrees": 0, "metal_surface_energy_J_per_m2": 0.47, "ceramic_surface_energy_mean_of_both_faces_J_per_m2": 2.17, "first_layer_above_highest_ceramic_atom_angstrom": 1.95, "first_layer_to_nearest_ceramic_atom": {"Pb–Si": {"least_angstrom": 2.78, "mean_angstrom": 2.93, "film_atoms": 13, "film_atoms_near_the_least": 12, "near_means_within_angstrom": 0.35}, "Pb–Ti": {"least_angstrom": 2.87, "mean_angstrom": 3.18, "film_atoms": 13, "film_atoms_near_the_least": 9, "near_means_within_angstrom": 0.35}}, "in_the_top_angstrom_of_a_cell_of_the_bare_face": "1 Si and 1 Ti", "area_angstrom2": 142.2, "film_principal_strains": [0.0297, -0.0006], "angle_as_laid_between_film_shortest_in_plane_bond_and_face_shortest_repeat_degrees": 5.4, "k_mesh": [3, 2, 1], "crystals": ["TiSi₂ is indexed in Fddd, with a = 4.771 Å, b = 8.210 Å, c = 8.514 Å, as DFT relaxed it. It started from the Crystallography Open Database's entry 1532210, which PET-MAD relaxed first."], "structure_relaxed_by_PET_MAD": {"cell_angstrom": [[-11.927, 4.257, 0.0], [-9.541, -8.514, 0.0], [0.0, 0.0, 29.123]], "elements": ["Si", "Si", "Si", "Si", "Si", "Si", "Si", "Ti", "Ti", "Ti", "Ti", "Ti", "Ti", "Ti", "Si", "Si", "Si", "Si", "Si", "Si", "Si", "Si", "Si", "Si", "Si", "Si", "Si", "Si", "Ti", "Ti", "Ti", "Ti", "Ti", "Ti", "Ti", "Si", "Si", "Si", "Si", "Si", "Si", "Si", "Si", "Si", "Si", "Si", "Si", "Si", "Si", "Ti", "Ti", "Ti", "Ti", "Ti", "Ti", "Ti", "Si", "Si", "Si", "Si", "Si", "Si", "Si", "Si", "Si", "Si", "Si", "Si", "Si", "Si", "Ti", "Ti", "Ti", "Ti", "Ti", "Ti", "Ti", "Si", "Si", "Si", "Si", "Si", "Si", "Si", "Pb", "Pb", "Pb", "Pb", "Pb", "Pb", "Pb", "Pb", "Pb", "Pb", "Pb", "Pb", "Pb", "Pb", "Pb", "Pb", "Pb", "Pb", "Pb", "Pb", "Pb", "Pb", "Pb", "Pb", "Pb", "Pb", "Pb", "Pb", "Pb", "Pb", "Pb", "Pb", "Pb", "Pb", "Pb", "Pb", "Pb", "Pb", "Pb", "Pb", "Pb", "Pb", "Pb", "Pb", "Pb", "Pb", "Pb", "Pb", "Pb", "Pb", "Pb", "Pb"], "positions_angstrom": [[-14.11, -4.478, 5.5], [-9.339, -4.478, 5.5], [-11.724, -0.221, 5.5], [-16.495, -0.221, 5.5], [-6.954, -0.221, 5.5], [-2.183, -0.221, 5.5], [-18.88, -4.478, 5.5], [-17.927, -2.182, 6.058], [-13.157, -2.182, 6.058], [-3.615, -2.182, 6.058], [-8.386, -2.182, 6.058], [-10.771, 2.076, 6.058], [-6.001, 2.076, 6.058], [-10.771, -6.438, 6.058], [-16.638, -4.253, 6.697], [-11.867, -4.253, 6.697], [-14.252, 0.004, 6.697], [-7.096, -4.253, 6.697], [-9.482, 0.004, 6.697], [-4.711, 0.004, 6.697], [-21.408, -4.253, 6.697], [-15.545, -2.089, 7.199], [-10.774, -2.089, 7.199], [-13.16, 2.168, 7.199], [-6.004, -2.089, 7.199], [-8.389, 2.168, 7.199], [-13.16, -6.346, 7.199], [-8.389, -6.346, 7.199], [-14.34, -4.235, 8.166], [-9.569, -4.235, 8.166], [-11.954, 0.022, 8.166], [-4.798, -4.235, 8.166], [-7.184, 0.022, 8.166], [-2.413, 0.022, 8.166], [-19.11, -4.235, 8.166], [-17.89, -2.128, 8.786], [-13.119, -2.128, 8.786], [-3.578, -2.128, 8.786], [-8.349, -2.128, 8.786], [-10.734, 2.128, 8.786], [-5.963, 2.128, 8.786], [-10.734, -6.385, 8.786], [-16.717, -4.253, 9.362], [-11.944, -4.254, 9.369], [-14.326, -0.0, 9.353], [-7.174, -4.244, 9.374], [-9.554, -0.006, 9.363], [-4.795, -0.003, 9.372], [-0.018, 0.008, 9.364], [-15.518, -2.131, 10.043], [-10.752, -2.124, 10.051], [-13.132, 2.142, 10.067], [-5.987, -2.116, 10.129], [-8.361, 2.136, 10.035], [-13.131, -6.383, 10.051], [-8.362, -6.378, 10.053], [-14.312, -4.262, 10.982], [-9.564, -4.243, 10.976], [-11.959, -0.008, 10.953], [-4.792, -4.287, 10.94], [-7.197, 0.013, 11.003], [-2.384, 0.03, 10.998], [-19.088, -4.252, 11.044], [-17.921, -2.131, 11.371], [-13.151, -2.128, 11.382], [-3.508, -2.078, 11.271], [-8.373, -2.115, 11.43], [-10.733, 2.15, 11.276], [-15.49, -6.404, 11.357], [-10.73, -6.371, 11.356], [-16.665, -4.253, 12.169], [-11.956, -4.28, 12.205], [-14.348, 0.029, 12.152], [-7.171, -4.269, 12.192], [-9.607, 0.022, 12.162], [-4.81, -0.05, 12.192], [-11.941, 4.24, 12.197], [-15.529, -2.078, 12.645], [-10.855, -2.081, 12.664], [-12.827, 1.917, 12.718], [-5.279, -2.605, 12.77], [-8.364, 2.143, 12.639], [-13.029, -6.532, 12.672], [-8.433, -6.342, 12.679], [-21.571, 0.183, 14.338], [-26.093, 0.725, 14.608], [-17.852, -2.564, 14.436], [-27.636, -2.07, 14.476], [-21.023, -3.203, 15.264], [-19.962, -6.198, 14.584], [-20.496, 3.484, 14.79], [-23.97, -1.587, 15.259], [-23.79, -4.679, 14.315], [-12.123, -0.378, 14.561], [-26.781, -5.078, 15.232], [-15.391, 0.004, 14.967], [-18.59, 0.472, 15.278], [-22.103, 2.599, 17.569], [-13.716, -1.359, 17.741], [-17.174, -1.222, 17.899], [-15.68, -4.316, 17.692], [-20.725, -0.702, 17.835], [-19.131, -4.12, 17.948], [-29.637, -2.957, 17.541], [-24.144, -0.185, 18.094], [-22.776, -3.834, 18.009], [-21.232, -7.006, 17.824], [-26.167, -3.214, 17.94], [-15.17, 1.897, 17.84], [-18.738, 2.29, 18.095], [-10.058, 0.301, 20.763], [-13.544, 0.628, 20.763], [-17.03, 0.956, 20.763], [-15.562, -2.319, 20.763], [-20.517, 1.283, 20.763], [-19.049, -1.991, 20.763], [-17.581, -5.266, 20.763], [-24.003, 1.611, 20.763], [-22.535, -1.664, 20.763], [-21.067, -4.938, 20.763], [-26.021, -1.336, 20.763], [-24.553, -4.611, 20.763], [-28.04, -4.284, 20.763], [-22.352, 0.41, 23.623], [-25.838, 0.738, 23.623], [-17.397, -3.192, 23.623], [-27.856, -2.21, 23.623], [-20.884, -2.864, 23.623], [-19.416, -6.139, 23.623], [-20.333, 3.357, 23.623], [-24.37, -2.537, 23.623], [-22.902, -5.812, 23.623], [-11.893, -0.572, 23.623], [-26.388, -5.484, 23.623], [-15.379, -0.245, 23.623], [-18.865, 0.083, 23.623]]}, "structure_relaxed_by_DFT": {"cell_angstrom": [[-11.927, 4.257, 0.0], [-9.541, -8.514, 0.0], [0.0, 0.0, 29.123]], "elements": ["Si", "Si", "Si", "Si", "Si", "Si", "Si", "Ti", "Ti", "Ti", "Ti", "Ti", "Ti", "Ti", "Si", "Si", "Si", "Si", "Si", "Si", "Si", "Si", "Si", "Si", "Si", "Si", "Si", "Si", "Ti", "Ti", "Ti", "Ti", "Ti", "Ti", "Ti", "Si", "Si", "Si", "Si", "Si", "Si", "Si", "Si", "Si", "Si", "Si", "Si", "Si", "Si", "Ti", "Ti", "Ti", "Ti", "Ti", "Ti", "Ti", "Si", "Si", "Si", "Si", "Si", "Si", "Si", "Si", "Si", "Si", "Si", "Si", "Si", "Si", "Ti", "Ti", "Ti", "Ti", "Ti", "Ti", "Ti", "Si", "Si", "Si", "Si", "Si", "Si", "Si", "Pb", "Pb", "Pb", "Pb", "Pb", "Pb", "Pb", "Pb", "Pb", "Pb", "Pb", "Pb", "Pb", "Pb", "Pb", "Pb", "Pb", "Pb", "Pb", "Pb", "Pb", "Pb", "Pb", "Pb", "Pb", "Pb", "Pb", "Pb", "Pb", "Pb", "Pb", "Pb", "Pb", "Pb", "Pb", "Pb", "Pb", "Pb", "Pb", "Pb", "Pb", "Pb", "Pb", "Pb", "Pb", "Pb", "Pb", "Pb", "Pb", "Pb", "Pb", "Pb"], "positions_angstrom": [[-14.11, -4.478, 5.5], [-9.339, -4.478, 5.5], [-11.724, -0.221, 5.5], [-16.495, -0.221, 5.5], [-6.954, -0.221, 5.5], [-2.183, -0.221, 5.5], [-18.88, -4.478, 5.5], [-17.927, -2.182, 6.058], [-13.157, -2.182, 6.058], [-3.615, -2.182, 6.058], [-8.386, -2.182, 6.058], [-10.771, 2.076, 6.058], [-6.001, 2.076, 6.058], [-10.771, -6.438, 6.058], [-16.638, -4.253, 6.697], [-11.867, -4.253, 6.697], [-14.252, 0.004, 6.697], [-7.096, -4.253, 6.697], [-9.482, 0.004, 6.697], [-4.711, 0.004, 6.697], [-21.408, -4.253, 6.697], [-15.545, -2.089, 7.199], [-10.774, -2.089, 7.199], [-13.16, 2.168, 7.199], [-6.004, -2.089, 7.199], [-8.389, 2.168, 7.199], [-13.16, -6.346, 7.199], [-8.389, -6.346, 7.199], [-14.34, -4.235, 8.166], [-9.569, -4.235, 8.166], [-11.954, 0.022, 8.166], [-4.798, -4.235, 8.166], [-7.184, 0.022, 8.166], [-2.413, 0.022, 8.166], [-19.11, -4.235, 8.166], [-17.89, -2.128, 8.786], [-13.119, -2.128, 8.786], [-3.578, -2.128, 8.786], [-8.349, -2.128, 8.786], [-10.734, 2.128, 8.786], [-5.963, 2.128, 8.786], [-10.734, -6.385, 8.786], [-16.706, -4.251, 9.396], [-11.937, -4.247, 9.401], [-14.324, 0.002, 9.374], [-7.164, -4.238, 9.41], [-9.546, -0.007, 9.374], [-4.784, 0.0, 9.397], [-0.013, 0.019, 9.391], [-15.519, -2.124, 10.073], [-10.744, -2.117, 10.072], [-13.135, 2.154, 10.061], [-5.977, -2.11, 10.148], [-8.354, 2.123, 10.059], [-13.131, -6.378, 10.065], [-8.355, -6.372, 10.049], [-14.314, -4.255, 10.935], [-9.558, -4.244, 10.914], [-11.981, -0.004, 10.92], [-4.81, -4.29, 10.897], [-7.179, 0.002, 10.903], [-2.361, 0.063, 10.988], [-19.076, -4.238, 11.017], [-17.914, -2.127, 11.426], [-13.171, -2.124, 11.495], [-3.48, -2.045, 11.284], [-8.368, -2.11, 11.516], [-10.737, 2.154, 11.31], [-15.512, -6.402, 11.416], [-10.708, -6.366, 11.491], [-16.661, -4.242, 12.169], [-11.94, -4.262, 12.171], [-14.375, 0.059, 12.166], [-7.165, -4.251, 12.203], [-9.585, 0.044, 12.096], [-4.814, -0.057, 12.203], [-11.915, 4.239, 12.189], [-15.519, -2.072, 12.709], [-10.901, -2.024, 12.693], [-12.765, 1.88, 12.719], [-5.13, -2.72, 12.797], [-8.466, 2.25, 12.707], [-13.073, -6.496, 12.688], [-8.395, -6.342, 12.686], [-21.56, 0.209, 14.271], [-25.998, 0.62, 14.5], [-17.81, -2.663, 14.497], [-27.632, -2.111, 14.474], [-21.004, -3.205, 15.19], [-19.97, -6.214, 14.702], [-20.297, 3.591, 14.603], [-23.869, -1.63, 15.214], [-23.735, -4.698, 14.253], [-12.091, -0.372, 14.611], [-26.698, -5.173, 15.182], [-15.356, -0.078, 14.964], [-18.562, 0.369, 15.217], [-22.12, 2.616, 17.358], [-13.759, -1.409, 17.712], [-17.188, -1.221, 17.838], [-15.751, -4.337, 17.594], [-20.843, -0.634, 17.753], [-19.118, -4.093, 17.829], [-29.69, -2.937, 17.42], [-24.237, -0.229, 18.016], [-22.755, -3.854, 17.949], [-21.243, -7.031, 17.881], [-26.264, -3.232, 17.887], [-15.157, 1.909, 17.849], [-18.797, 2.285, 17.959], [-10.052, 0.335, 20.595], [-13.538, 0.662, 20.595], [-17.025, 0.99, 20.595], [-15.557, -2.285, 20.595], [-20.511, 1.317, 20.595], [-19.043, -1.957, 20.595], [-17.575, -5.232, 20.595], [-23.997, 1.645, 20.595], [-22.529, -1.63, 20.595], [-21.061, -4.905, 20.595], [-26.016, -1.302, 20.595], [-24.548, -4.577, 20.595], [-28.034, -4.25, 20.595], [-22.346, 0.444, 23.456], [-25.832, 0.771, 23.456], [-17.392, -3.158, 23.456], [-27.85, -2.176, 23.456], [-20.878, -2.831, 23.456], [-19.41, -6.105, 23.456], [-20.328, 3.391, 23.456], [-24.364, -2.503, 23.456], [-22.896, -5.778, 23.456], [-11.887, -0.538, 23.456], [-26.383, -5.45, 23.456], [-15.373, -0.211, 23.456], [-18.86, 0.116, 23.456]]}, "work_of_adhesion_is_capped": "The calculated work to part is larger than the metal's own work of cohesion, so the work of adhesion is the latter. The work to part is the interface's, and a margin of under about 0.1 J/m² doesn't settle which would break first.", "notes_on_the_results": {"warnings": ["The first layer's atoms have moved sideways against one another by 0.6 Å in rms, so that layer has turned or rearranged under the rest of the film, and the results are for that structure. In PET-MAD this placing takes 0.98 J/m² to part, against a median of 0.96 for all 16."]}, "run_times": ["search of a film's placings with PET-MAD (136 atoms): 84 s on 16 vCPUs (AMD EPYC).", "r²SCAN+rVV10 relaxation of a slab, 5 runs (52 to 136 atoms): 64 to 918 s each on 16 vCPUs (AMD EPYC, Intel Xeon)."]}